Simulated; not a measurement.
{"formula": "LiCr2TaO6", "space_group": "R3", "property": "refractive index and optical absorption", "method": {"name": "r²SCAN+U by independent particles, moved to HSE06's gap, without excitons, local fields, phonons or spin–orbit coupling", "program": "dft", "known_error": "We have no test on magnets, and in our tests on 54 other crystals with direct gaps over 1.2 eV, it missed the refractive index measured below the gap by 3% on average."}, "notes": ["In a magnet one shift for all transitions is crude, and those within an ion's own shell, which colour many such crystals, are missing.", "The onsets share the error of HSE06's gap. In our tests on 44 magnetic insulators of 3d metals, HSE06 missed the measured gap, mostly an edge of absorption, by 0.7 eV on average, and was usually too wide.", "The remaining notes are on the crystal's structure and ground state.", "In our tests on oxides, the gap in r²SCAN with a U missed measured ones by 0.5 eV on average, and was about as often too wide as too narrow.", "r²SCAN+U can choose the wrong magnetic order, or give one to a crystal that really has none."], "caution": "The crystal's structure or ground state is in some doubt; see the notes after the results.", "values": {"refractive_index_at_long_wavelengths": 2.12, "electronic_permittivity": 4.51, "refractive_index_at_589_nm": 2.18, "refractive_index_at_589_nm_by_polarisation": {"across c": 2.19, "along c": 2.15}, "birefringence_at_long_wavelengths": 0.037, "birefringence_at_589_nm": 0.039, "abbe_number": 29, "onset_of_direct_absorption_at_1_per_μm_eV": 4.45, "onset_above_band_gap_eV": 0.08, "onset_of_direct_absorption_at_10_per_μm_eV": 4.65, "direct_absorption_at_589_nm_per_μm": 0, "efficiency_of_an_ideal_solar_cell_0.5_μm_thick_by_direct_absorption_percent": 0.0}, "structure": {"cell": {"a": 5.07, "c": 13.797}, "sites": [["Li", "3a", 0, 0, 0], ["Cr", "3a", 0, 0, 0.2171], ["Cr", "3a", 0, 0, 0.7152], ["Ta", "3a", 0, 0, 0.5148], ["O", "9b", 0.0201, 0.3458, 0.792], ["O", "9b", 0.0538, 0.6925, 0.2859]], "relaxed_in": "r²SCAN+U (U = 1 eV on Cr)", "starting_structure": "a calculated one from the Alexandria database"}, "ground_state": {"method": "r²SCAN+U", "program": "dft", "energy_above_hull_meV_per_atom": 68, "magnetic_order": "antiferromagnetic", "kind_of_order_is_decided_in_this_method": false}, "notes_on_the_results": {"notes": ["Every transition is moved up by 1.39 eV, which makes the least direct gap 4.44 eV, as in HSE06. The band gap in HSE06 is 4.37 eV, and without phonons nothing is absorbed between the two.", "The transition across r²SCAN+U's least direct gap is weak: its Kane energy 2|p|²/m is 0.02 eV, as a mean over polarisations (0.01 across c and 0.04 along c). The first transition at that point whose mean Kane energy is 1 eV or more lies 2.86 eV higher.", "The polarisations' onsets lie close together: their spread, from where one reaches 1 per μm to where all do, is 0.03 eV.", "Up to 11 eV, the mean ε₂, smoothed by 0.1 eV, has peaks of 2.4 at 5.2 eV and 6.1 at 6.8 eV.", "The remaining notes are on the crystal's structure and ground state.", "The magnetic order is undecided, since the lowest states are too close to rank with confidence.", "The gap depends on the order: in r²SCAN+U and on the same k-points, another state, with a net moment of 6.0 μB per formula unit, has a gap that is 0.32 eV narrower."]}, "run_times": {"this_property": ["HSE06 single point with band energies (20 atoms, 32 k-points, bands at 1 k-point, spin-polarised): 28 s on 16 vCPUs (Intel Xeon).", "r²SCAN+U single point with independent-particle optics (20 atoms, 256 k-points, 160 bands, k·p interpolation between the k-points, spin-polarised): 2.3 min on 16 vCPUs (Intel Xeon).", "r²SCAN+U single point with independent-particle optics (20 atoms, 256 k-points, 1 k-point for the optics, 59 empty bands, spin-polarised): 39 s on 16 vCPUs (Intel Xeon).", "Together these used 54 vCPU-minutes."]}}